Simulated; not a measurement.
{"formula": "C8H6ClNO3", "space_group": "P4_3", "property": "Bader charges", "method": {"name": "r²SCAN+rVV10, with Bader's analysis of the density", "program": "our DFT code", "known_error": "In our tests on over 100 crystals, our DFT code's and VASP's mean charges of an element differed by 0.01 e in the median, and by about 0.3 e at most, in perchlorates, where our DFT code's match a calculation with all the electrons."}, "notes": ["Sites are numbered by element in the order of the structure's list, and are given only where an element's atoms differ by 0.05 e or more.", "A Bader charge is not an oxidation state: in a salt it's usually smaller, and in an alloy it also counts how the atoms share the space.", "Our own script averages the atoms' charges, and gives any maximum of the density on a bond between two like atoms of a non-metal or metalloid to those atoms.", "The remaining notes are on the crystal's structure and ground state.", "In a crystal of molecules, the gap in r²SCAN+rVV10 was typically 35 to 45% narrower than by G₀W₀ in our tests."], "values": {"mean_charges_e": {"C": 0.48, "H": 0.2, "O": -1.18, "N": -1.26, "Cl": -0.21}, "charges_of_unlike_sites_e": {"C1": 0.99, "C2": 0.23, "C3": 0.02, "C4": -0.03, "C5": 0.39, "C6": -0.09, "C7": 0.65, "C8": 1.66, "H1": 0.08, "H2": 0.13, "H3": 0.12, "H4": 0.11, "H5": 0.11, "H6": 0.64, "O1": -1.2, "O2": -1.11, "O3": -1.23}, "mean_basin_volumes_Å3": {"C": 8.1, "H": 5.3, "O": 16.2, "N": 21.9, "Cl": 31.3}}, "structure": {"cell": {"a": 8.005, "c": 12.674}, "sites": [["C", "4a", 0.0039, 0.2352, 0], ["C", "4a", 0.0301, 0.4134, 0.0146], ["C", "4a", 0.0444, 0.462, 0.1322], ["C", "4a", 0.0824, 0.2672, 0.5836], ["C", "4a", 0.0951, 0.4134, 0.6567], ["C", "4a", 0.0975, 0.3083, 0.4824], ["C", "4a", 0.124, 0.4927, 0.464], ["C", "4a", 0.2717, 0.5433, 0.5347], ["H", "4a", 0.0325, 0.352, 0.1825], ["H", "4a", 0.0562, 0.1432, 0.6128], ["H", "4a", 0.0992, 0.3825, 0.74], ["H", "4a", 0.0898, 0.2241, 0.4157], ["H", "4a", 0.166, 0.5176, 0.1473], ["H", "4a", 0.247, 0.5031, 0.3319], ["O", "4a", 0.1418, 0.5459, 0.3614], ["O", "4a", 0.2533, 0.5026, 0.6355], ["O", "4a", 0.3945, 0.6152, 0.5023], ["N", "4a", 0.0272, 0.9044, 0.4891], ["Cl", "4a", 0.2175, 0.4677, 0.9427]], "relaxed_in": "r²SCAN+rVV10", "starting_structure": "a measured one from the Crystallography Open Database"}, "ground_state": {"method": "r²SCAN+rVV10", "program": "our DFT code", "energy_above_hull_meV_per_atom": 373, "magnetic_order": "none"}, "notes_on_the_results": {"notes": ["The basins leave out 2% of the cell, where the density is under 0.001 electrons per bohr³.", "The remaining notes are on the crystal's structure and ground state.", "Its volume ends 6% smaller than in the measured structure from which it began. The calculation leaves out thermal and zero-point expansion."]}, "run_times": {"this_property": ["Our DFT code, r²SCAN+rVV10 single point with Bader charges (76 atoms, 75 k-points): 63 s on 16 vCPUs (Intel Xeon)."]}}